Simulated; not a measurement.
{"series": "SiI2CH3*, on the clean faces of conductors", "what_changes": "the face", "about": "These values are gathered from the members' own records, and the series may have further members that aren't given here. A pair of members is compared in the methods that have both. The methods disagree on it if two put it in opposite orders, each by more than any stated margin, and it's otherwise too close to tell if one is within that margin. Signs are counted likewise. A percentage is null where the mean size is within the margin. Agreement between methods doesn't show that they're right.", "quantities": [{"quantity": "the energy of CH4(g) + SiH4(g) + 2 HI(g) → SiI2CH3* + 3.5 H2(g), in eV", "methods_and_checks": ["Plane-wave PAW DFT. rev-vdW-DF2 made the structures and vibrations, from starts that learned potentials proposed, and r²SCAN+rVV10, optB88-vdW and RPBE are single points on those structures. optB88-vdW is close kin to rev-vdW-DF2, so their agreement shows little, and RPBE has no dispersion, so it binds large fragments too weakly. A star marks what is adsorbed. Each fragment is alone in its cell on a clean face, where a film that grows is crowded and rough. Energies are electronic, with no zero-point energy unless they say so. Against 9 binding energies of H, O and small molecules on Ru, Rh and Ir, derived from measurements, the mean absolute error was 0.33 eV (29% of the mean size) in rev-vdW-DF2, 0.49 (43%) in r²SCAN+rVV10, 0.33 (29%) in optB88-vdW and 0.29 (25%) in RPBE. In rev-vdW-DF2, all of them were too strong. RPBE's error is mostly that of NH₃ and two alkanes, which it binds too weakly or not at all. In rev-vdW-DF2, 7 differences between them of over 0.2 eV (0.61 on average) were 25% off, and 100% had the right sign. So rev-vdW-DF2 missed our pass mark (0.2 eV and 25%, with differences under 50% off and 85% right in sign). Trends between faces are barely tested. No measured case had a halogen, a precursor or a large ligand, or was on Mo or a compound."], "members": [{"member": "C49-TiSi₂(021)", "rev-vdW-DF2": -2.31, "r²SCAN+rVV10": -2.4, "optB88-vdW": -2.39, "RPBE": -1.1}, {"member": "C54-TiSi₂(111)", "rev-vdW-DF2": -2.35, "r²SCAN+rVV10": -2.29, "optB88-vdW": -2.37, "RPBE": -1.04}, {"member": "C54-TiSi₂(131)", "note": "In DFT 2 of its 6 starts didn't stay whole, and the lowest of those became SiCH3* + 2 I*, so this minimum may be a high and short-lived one, whose energy is no guide to how strongly the face binds it.", "rev-vdW-DF2": -3.79, "r²SCAN+rVV10": -3.77, "optB88-vdW": -3.81, "RPBE": -2.26}, {"member": "Cu(111)", "note": "In DFT 2 of its 5 starts didn't stay whole, and the lowest of those became SiCH3* + 2 I*, so this minimum may be a high and short-lived one, whose energy is no guide to how strongly the face binds it.", "rev-vdW-DF2": -1.64, "r²SCAN+rVV10": -1.87, "optB88-vdW": -1.74, "RPBE": -0.1}, {"member": "HfSi(210)", "rev-vdW-DF2": -3.46, "r²SCAN+rVV10": -3.46, "optB88-vdW": -3.52, "RPBE": -1.99}, {"member": "Mo(110)", "rev-vdW-DF2": -2.82, "r²SCAN+rVV10": -2.89, "optB88-vdW": -2.84, "RPBE": -1.23}, {"member": "Mo₃Si(110)", "rev-vdW-DF2": -3.25, "r²SCAN+rVV10": -3.21, "optB88-vdW": -3.26, "RPBE": -1.81}, {"member": "Mo₅Si₃(110)", "note": "In DFT 1 of its 5 starts didn't stay whole, and the lowest of those became SiICH3* + I*, so this minimum may be a high and short-lived one, whose energy is no guide to how strongly the face binds it.", "rev-vdW-DF2": -2.59, "r²SCAN+rVV10": -2.58, "optB88-vdW": -2.61, "RPBE": -1.1}, {"member": "PtSi(011)", "rev-vdW-DF2": -2.64, "r²SCAN+rVV10": -2.85, "optB88-vdW": -2.74, "RPBE": -1.56}, {"member": "ScSi(010)", "note": "In DFT 3 of its 4 starts didn't stay whole, and the lowest of those became SiCH3* + 2 I*, so this minimum may be a high and short-lived one, whose energy is no guide to how strongly the face binds it.", "rev-vdW-DF2": -3.69, "r²SCAN+rVV10": -3.72, "optB88-vdW": -3.85, "RPBE": -2.4}, {"member": "TaSi₂(10-12)", "rev-vdW-DF2": -2.48, "r²SCAN+rVV10": -2.47, "optB88-vdW": -2.48, "RPBE": -1.1}, {"member": "TiSi(210)", "note": "In DFT 1 of its 3 starts didn't stay whole, and the lowest of those became SiICH3* + I*, so this minimum may be a high and short-lived one, whose energy is no guide to how strongly the face binds it.", "rev-vdW-DF2": -3.2, "r²SCAN+rVV10": -3.14, "optB88-vdW": -3.24, "RPBE": -1.67}, {"member": "Ti₅Si₃(0001)", "note": "It has no spin in r²SCAN+rVV10, which would make the slab a stronger magnet. Its energy includes rev-vdW-DF2's change with spin less the clean slab's, of -0.01 eV. It had the program's warning on its electronic state: unconfirmed state.", "rev-vdW-DF2": -4.21, "r²SCAN+rVV10": -4.31, "optB88-vdW": -4.15, "RPBE": -2.56}, {"member": "ZrSi₂(021)", "rev-vdW-DF2": -2.65, "r²SCAN+rVV10": -2.74, "optB88-vdW": -2.69, "RPBE": -1.21}, {"member": "hexagonal MoSi₂(10-11)", "note": "It moves an atom of the slab by 1.09 Å, so it doesn't simply lie on the face as that was cut.", "rev-vdW-DF2": -2.42, "r²SCAN+rVV10": -2.55, "optB88-vdW": -2.47, "RPBE": -0.91}, {"member": "tetragonal MoSi₂(110)", "rev-vdW-DF2": -3.82, "r²SCAN+rVV10": -3.76, "optB88-vdW": -3.78, "RPBE": -2.21}, {"member": "tetragonal MoSi₂(112)", "rev-vdW-DF2": -2.62, "r²SCAN+rVV10": -2.73, "optB88-vdW": -2.74, "RPBE": -1.5}, {"member": "tetragonal WSi₂(112)", "rev-vdW-DF2": -2.66, "r²SCAN+rVV10": -2.79, "optB88-vdW": -2.78, "RPBE": -1.53}], "agreement": {"margin": 0.05, "all methods but RPBE": {"on_each_member's_sign": {"agree": 18, "disagree": 0}, "on_each_pair's_order": {"agree": 137, "disagree": 2, "too_close_to_tell": 14}}, "all methods": {"on_each_member's_sign": {"agree": 18, "disagree": 0}, "on_each_pair's_order": {"agree": 129, "disagree": 8, "too_close_to_tell": 16}}, "r²SCAN+rVV10 against rev-vdW-DF2": {"on_each_member's_sign": {"agree": 18, "disagree": 0}, "on_each_pair's_order": {"agree": 137, "disagree": 1, "too_close_to_tell": 15}, "mean_difference": -0.0517, "mean_absolute_difference_as_percent_of_the_mean_size": 2.8, "mean_absolute_difference_in_changes_between_members_as_percent_of_their_mean_size": 13.9}, "optB88-vdW against rev-vdW-DF2": {"on_each_member's_sign": {"agree": 18, "disagree": 0}, "on_each_pair's_order": {"agree": 139, "disagree": 1, "too_close_to_tell": 13}, "mean_difference": -0.0478, "mean_absolute_difference_as_percent_of_the_mean_size": 2.0, "mean_absolute_difference_in_changes_between_members_as_percent_of_their_mean_size": 8.7}, "RPBE against rev-vdW-DF2": {"on_each_member's_sign": {"agree": 18, "disagree": 0}, "on_each_pair's_order": {"agree": 131, "disagree": 7, "too_close_to_tell": 15}, "mean_difference": 1.41, "mean_absolute_difference_as_percent_of_the_mean_size": 48.1, "mean_absolute_difference_in_changes_between_members_as_percent_of_their_mean_size": 26.9}}}]}